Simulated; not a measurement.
{"formula": "Zn2BeO3", "space_group": "Imm2", "property": "surface energy and band edges", "of": {"face": "(0 1 0)", "termination": "Zn, with O at 0.12 Å beneath it as cut"}, "method": {"name": "r²SCAN on a slab, with HSE06 for the band edges that are marked so", "program": "dft", "known_error": "In our tests on ten faces, ionisation energies were on average 0.4 eV off in HSE06 and 0.8 in r²SCAN, and up to 1.1 and 1.7 too low (MgO), and seven faces' affinities 0.3 and 0.4 eV off on average, and up to 0.9 and 1.2; the surface energy is untested."}, "notes": ["The band edges are the crystal's own, and leave out the face's states in the gap.", "The cut breaks 15.3 Zn–O (1.96 Å) bonds per nm², for the two new faces together.", "The slab is bare and stoichiometric. A learned potential (PET-OMat) chose its cut and starting positions, from which r²SCAN relaxed it, with its middle held. A reconstruction may have been missed.", "The remaining notes are on the crystal's structure and ground state.", "The gap of an oxide of Zn, Cd, In or tetravalent Sn in r²SCAN is often half the real one."], "structure": {"cell": {"a": 2.985, "b": 9.104, "c": 4.371}, "sites": [["Zn", "4d", 0, 0.3382, 0], ["Be", "2a", 0, 0, 0.0028], ["O", "2b", 0, 0.5, 0.298], ["O", "4d", 0, 0.1483, 0.2114]], "relaxed_in": "r²SCAN", "starting_structure": "a calculated one from the Alexandria database", "slab": {"atoms": 30, "thickness_A": 22.8, "surface_cell": {"a": 2.99, "b": 4.37, "gamma": 90.0}}}, "values": {"surface_energy_J_per_m2": 1.41, "ionisation_energy_eV": 6.06, "electron_affinity_eV": 3.74, "ionisation_energy_hse06_eV": 6.8, "electron_affinity_hse06_eV": 3.23, "gap_at_face_eV": 1.92, "filled_surface_states_above_valence_top_eV": 0.4, "tensile_surface_stress_averaged_over_directions_N_per_m": -0.2, "outer_atoms_move_out_from_slab_middle_A": {"Zn": -0.2}}, "ground_state": {"method": "r²SCAN", "program": "dft", "energy_above_hull_meV_per_atom": 64, "magnetic_order": "none"}, "run_times": {"this_property": ["The learned potential PET-OMat, first guess at the structure, which DFT may not use (6 atoms): 10 s on 4 vCPUs (Intel Xeon).", "The learned potential PET-OMat, screening and relaxations of candidate slabs, 4 runs (at most 128 atoms): from 27 s (1 face) to 5.8 min (14 faces) on 16 vCPUs, summing to 10 min.", "r²SCAN relaxation in a fixed cell (42 atoms, 8 k-points, cell with vacuum, 4 steps): 70 s on 4 vCPUs (Intel Xeon Platinum 8259CL).", "r²SCAN single point, 3 runs: from 9 s (6 atoms, 192 k-points) to 76 s (42 atoms, 15 k-points, cell with vacuum) on 4 vCPUs (Intel Xeon), summing to 98 s.", "r²SCAN relaxation in a fixed cell, 4 runs (cell with vacuum): from 13 s (30 atoms, 24 k-points, 4 steps) to 34 s (84 atoms, 8 k-points, 6 steps) on 16 vCPUs (AMD EPYC), summing to 96 s.", "r²SCAN relaxation in a fixed cell (18 atoms, 24 k-points, cell with vacuum, 3 steps): 18 s on 4 vCPUs (AMD EPYC).", "r²SCAN single point, 4 runs (cell with vacuum): from 19 s (60 atoms, 15 k-points) to 37 s (84 atoms, 15 k-points) on 16 vCPUs (AMD EPYC), summing to 1.7 min.", "r²SCAN single point, 7 runs: from 8 s (6 atoms, 210 k-points) to 36 s (30 atoms, 35 k-points, cell with vacuum) on 4 vCPUs (AMD EPYC), summing to 2.1 min.", "r²SCAN single point with band energies, 3 runs (cell with vacuum): from 20 s (30 atoms, 35 k-points, bands at 51 k-points) to 54 s (84 atoms, 15 k-points, bands at 21 k-points) on 16 vCPUs (AMD EPYC), summing to 2.0 min.", "r²SCAN single point with band energies, 2 runs (6 atoms, bands at 1 k-point): 4 s (144 k-points) and 5 s (135 k-points) on 4 vCPUs (AMD EPYC).", "HSE06 single point (6 atoms, 144 k-points): 6 s on 16 vCPUs (AMD EPYC).", "HSE06 single point, 3 runs (cell with vacuum): from 13 s (18 atoms, 15 k-points) to 74 s (60 atoms, 6 k-points) on 16 vCPUs (AMD EPYC), summing to 2.1 min.", "Together these used 5.1 vCPU-hours.", "These runs were for 4 cuts of its faces together."]}}